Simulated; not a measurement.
{"formula": "CaAgSb", "space_group": "Pnma", "property": "point defect", "of": {"defect": "Sr on Ag's site"}, "method": {"name": "r²SCAN supercell at one k-point, searched from several starting structures in PBEsol, corrected for its size, and set against HSE06's band edges", "program": "VASP 6.6.1, with our DFT code for the band edges and the permittivity, and pydefect 0.10.1 for the correction", "known_error": "Twenty donors' levels were 0.15 eV from measured ones on average, but the seven deeper than 0.1 eV were 0.4 off and the worst 1.4; formation energies were 0.5 eV off for Schottky and Frenkel pairs, nearly all in halides, and a like calculation of neutral oxygen vacancies was 0.8 eV off."}, "notes": ["Charges from +1 to −1 were calculated, in a supercell of 48 atoms whose images lie 11.5 Å apart. There, at one mean-value k-point, away from Γ, VASP relaxed eight defect structures with PBEsol, and then, with r²SCAN, the best at each charge that the defect held. A relaxation stops, often at its first step in the second functional, once it is predicted to gain under 4 meV more in the first or 8 meV in the second, and that gain is counted. One that runs out of steps may have up to 50 meV left. The size correction (after Kumagai and Oba) uses a static permittivity of 19 to 21 by axis.", "A DX centre isn't ruled out, since the search has missed that deep state of charge −1 in other such donors. Only the nearest neighbours are listed, so longer bonds may be left out.", "The remaining notes are on the crystal's structure and ground state.", "A real form can lie above another if it is made at high pressure or temperature. DFT can also misrank two forms, as r²SCAN puts rutile above anatase, and hcp Co above bcc."], "caution": "The crystal's structure or ground state is in some doubt; see the notes after the results.", "structure": {"cell": {"a": 7.713, "b": 4.586, "c": 8.47}, "sites": [["Ca", "4c", 0.0223, 0.25, 0.1932], ["Ag", "4c", 0.1382, 0.25, 0.5634], ["Sb", "4c", 0.2566, 0.25, 0.8847]], "relaxed_in": "r²SCAN", "starting_structure": "a measured one from the Crystallography Open Database"}, "values": {"host_band_gap_eV": 0.42, "stable_charges": [1, 0], "further_charges_may_be_stable": true, "transition_levels": [{"charges": "+1/0", "above_valence_band_eV": 0.4, "below_conduction_band_eV": 0.02, "kind": "shallow donor"}], "formation_energy_with_fermi_level_at_valence_band_top_eV": {"+1": 1.88, "0": 2.28}, "formation_energy_with_fermi_level_in_mid_gap_eV": 2.08, "growth_for_these_energies": {"favours_the_defect": "most", "chemical_potentials_from_elements_at_0_K_eV": {"Sr": -1.56, "Ag": 0.0}, "in_equilibrium_with": ["elemental Ag", "solid Ca₁₆Sb₁₁ from Alexandria", "solid SrAgSb (structure by analogy)"]}}, "ground_state": {"method": "r²SCAN", "program": "our DFT code", "energy_above_hull_meV_per_atom": 7, "magnetic_order": "none"}, "notes_on_the_results": {"notes": ["Aligned by the mean electrostatic potential, HSE06's valence-band top lies 0.16 eV below r²SCAN's, and its conduction-band bottom 0.09 eV above r²SCAN's, whose gap is 0.16 eV with the supercell's settings. These values leave out spin–orbit coupling, which narrows the ground state's gap by 0.07 eV. Unless it is said below, a deep level stays put while those edges move, so its depth changes by that edge's shift.", "The level (+1/0) is shallow: no deeper state of its electron was found by a search that began in PBEsol, and a hydrogen-like model with a calculated band mass of 0.55 free-electron masses binds it by roughly 0.018 eV.", "At a charge of +1, it has 4 Sb at 3.01 to 3.09 Å, 2 Ag at 3.40 Å and 3 Ca at 3.48 Å, where Ag had 4 Sb at 2.87 to 2.98 Å, 3 Ca at 3.26 to 3.32 Å and 2 Ag at 3.31 Å.", "The remaining notes are on the crystal's structure and ground state.", "The crystal lies 7 meV per atom above another structure of this formula, one built by analogy with a form of CaAgAs, in space group P-62m.", "In r²SCAN, a gap as narrow as this crystal's is often half the real one, or less."]}, "run_times": {"this_property": ["Our DFT code, r²SCAN single point (12 atoms, 45 k-points): 9 s on 4 vCPUs (AMD EPYC).", "Our DFT code, HSE06 single point with band energies, 4 runs (12 atoms, 54 k-points): from 2.4 min (bands at 4 k-points) to 4.7 min (bands at 13 k-points) on 16 vCPUs (AMD EPYC), summing to 13 min.", "Our DFT code, r²SCAN single point with band energies (12 atoms, 72 k-points, bands at 4 k-points): 13 s on 4 vCPUs (AMD EPYC).", "Our DFT code, r²SCAN DFPT Γ-point phonons, permittivity and Born charges with their ground state (12 atoms, 144 k-points, further k-points of its own for the field's response): 4.0 min on 16 vCPUs (AMD EPYC).", "pydefect, finite-size charge corrections, 7 runs: 3 s each on 4 vCPUs (AMD EPYC), summing to 21 s.", "Its runs, timed or not, include those on the perfect crystal, and any on an element, but not those behind its hull of competing phases."]}}